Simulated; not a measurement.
{"series": "A molecule breaks one of its bonds on a bare surface (the surface: bare β-Mo₂N(001))", "what_changes": "the etchant", "about": "These values are gathered from the members' own records, and the series may have further members that aren't given here. A pair of members is compared in the methods that have both. The methods disagree on it if two put it in opposite orders, each by more than any stated margin, and it's otherwise too close to tell if one is within that margin. Signs are counted likewise. A percentage is null where the mean size is within the margin. Agreement between methods doesn't show that they're right.", "quantities": [{"quantity": "the barrier from the lowest earlier minimum on the surface to the saddle, in eV", "methods_and_checks": ["Plane-wave PAW DFT on slabs in the DFT code, with no zero-point terms. A learned potential proposed the structures, r²SCAN+rVV10 converged them, and any other method is a single point on those. This sort of step hasn't been checked against measurements. Where 17 saddles from the same search were set against experiments, mostly for small molecules on silicon and metals, r²SCAN+rVV10's energy from the gas was off by 0.38 eV on average (70% of their mean size), and too low in 16. In a related check of 14 measured bonds of H, O, Cl and I atoms to metals, r²SCAN+rVV10 overbound by a mean 12% (28% in the four with a halogen), where RPBE erred by 5%. RPBE has no dispersion term, so can put a state that dispersion binds, as it does a large adsorbed molecule, far too high. The methods' agreement is therefore also counted without it."], "members": [{"member": "CCl₄", "note": "A path with no barrier was found. "}, {"member": "CF₄", "note": "Its own record lists a doubt.", "r²SCAN+rVV10": 0.99, "rev-vdW-DF2": 0.85, "RPBE": 0.95}, {"member": "CHF₃", "note": "Its own record lists a doubt.", "r²SCAN+rVV10": 0.96, "rev-vdW-DF2": 0.85, "RPBE": 0.93}, {"member": "CH₃Cl", "note": "Its own record lists a doubt.", "r²SCAN+rVV10": 0.49, "rev-vdW-DF2": 0.47, "RPBE": 0.39}, {"member": "CH₃F", "note": "Its own record lists a doubt.", "r²SCAN+rVV10": 0.76, "rev-vdW-DF2": 0.7, "RPBE": 0.71}, {"member": "ClF₃", "note": "A path with no barrier was found."}, {"member": "Cl₂", "note": "A path with no barrier was found."}, {"member": "NF₃", "note": "A path with no barrier was found."}, {"member": "XeF₂", "note": "A path with no barrier was found."}], "agreement": {"margin": 0.03, "all methods but RPBE": {"on_each_member's_sign": {"agree": 4, "disagree": 0}, "on_each_pair's_order": {"agree": 5, "disagree": 0, "too_close_to_tell": 1}}, "all methods": {"on_each_member's_sign": {"agree": 4, "disagree": 0}, "on_each_pair's_order": {"agree": 5, "disagree": 0, "too_close_to_tell": 1}}, "rev-vdW-DF2 against r²SCAN+rVV10": {"on_each_member's_sign": {"agree": 4, "disagree": 0}, "on_each_pair's_order": {"agree": 5, "disagree": 0, "too_close_to_tell": 1}, "mean_difference": -0.0825, "mean_absolute_difference_as_percent_of_the_mean_size": 10.3, "mean_absolute_difference_in_changes_between_members_as_percent_of_their_mean_size": 24.1}, "RPBE against r²SCAN+rVV10": {"on_each_member's_sign": {"agree": 4, "disagree": 0}, "on_each_pair's_order": {"agree": 5, "disagree": 0, "too_close_to_tell": 1}, "mean_difference": -0.055, "mean_absolute_difference_as_percent_of_the_mean_size": 6.9, "mean_absolute_difference_in_changes_between_members_as_percent_of_their_mean_size": 12.9}}}, {"quantity": "the largest rise on the whole way from the reactants to the products, any desorption included, in eV", "methods_and_checks": ["Plane-wave PAW DFT on slabs in the DFT code, with no zero-point terms. A learned potential proposed the structures, r²SCAN+rVV10 converged them, and any other method is a single point on those. This sort of step hasn't been checked against measurements. Where 17 saddles from the same search were set against experiments, mostly for small molecules on silicon and metals, r²SCAN+rVV10's energy from the gas was off by 0.38 eV on average (70% of their mean size), and too low in 16. In a related check of 14 measured bonds of H, O, Cl and I atoms to metals, r²SCAN+rVV10 overbound by a mean 12% (28% in the four with a halogen), where RPBE erred by 5%. RPBE has no dispersion term, so can put a state that dispersion binds, as it does a large adsorbed molecule, far too high. The methods' agreement is therefore also counted without it."], "members": [{"member": "CCl₄", "note": "No saddle was found. Its own record lists a doubt. ", "r²SCAN+rVV10": 0.0}, {"member": "CF₄", "note": "Its own record lists a doubt.", "r²SCAN+rVV10": 0.99, "rev-vdW-DF2": 0.85, "RPBE": 1.21}, {"member": "CHF₃", "note": "Its own record lists a doubt.", "r²SCAN+rVV10": 0.96, "rev-vdW-DF2": 0.85, "RPBE": 1.23}, {"member": "CH₃Cl", "note": "Its own record lists a doubt.", "r²SCAN+rVV10": 0.49, "rev-vdW-DF2": 0.47, "RPBE": 0.39}, {"member": "CH₃F", "note": "Its own record lists a doubt.", "r²SCAN+rVV10": 0.76, "rev-vdW-DF2": 0.7, "RPBE": 0.78}, {"member": "ClF₃", "note": "No saddle was found. Its own record lists a doubt.", "r²SCAN+rVV10": 0.0}, {"member": "Cl₂", "note": "No saddle was found. Its own record lists a doubt.", "r²SCAN+rVV10": 0.0}, {"member": "NF₃", "note": "No saddle was found. Its own record lists a doubt.", "r²SCAN+rVV10": 0.0}, {"member": "XeF₂", "note": "No saddle was found. Its own record lists a doubt.", "r²SCAN+rVV10": 0.0}], "agreement": {"margin": 0.03, "all methods but RPBE": {"on_each_member's_sign": {"agree": 4, "disagree": 0}, "on_each_pair's_order": {"agree": 5, "disagree": 0, "too_close_to_tell": 1}}, "all methods": {"on_each_member's_sign": {"agree": 4, "disagree": 0}, "on_each_pair's_order": {"agree": 5, "disagree": 0, "too_close_to_tell": 1}}, "rev-vdW-DF2 against r²SCAN+rVV10": {"on_each_member's_sign": {"agree": 4, "disagree": 0}, "on_each_pair's_order": {"agree": 5, "disagree": 0, "too_close_to_tell": 1}, "mean_difference": -0.0825, "mean_absolute_difference_as_percent_of_the_mean_size": 10.3, "mean_absolute_difference_in_changes_between_members_as_percent_of_their_mean_size": 24.1}, "RPBE against r²SCAN+rVV10": {"on_each_member's_sign": {"agree": 4, "disagree": 0}, "on_each_pair's_order": {"agree": 5, "disagree": 0, "too_close_to_tell": 1}, "mean_difference": 0.103, "mean_absolute_difference_as_percent_of_the_mean_size": 19.1, "mean_absolute_difference_in_changes_between_members_as_percent_of_their_mean_size": 77.1}}}, {"quantity": "the saddle's energy from the gas, in eV", "methods_and_checks": ["Plane-wave PAW DFT on slabs in the DFT code, with no zero-point terms. A learned potential proposed the structures, r²SCAN+rVV10 converged them, and any other method is a single point on those. This sort of step hasn't been checked against measurements. Where 17 saddles from the same search were set against experiments, mostly for small molecules on silicon and metals, r²SCAN+rVV10's energy from the gas was off by 0.38 eV on average (70% of their mean size), and too low in 16. In a related check of 14 measured bonds of H, O, Cl and I atoms to metals, r²SCAN+rVV10 overbound by a mean 12% (28% in the four with a halogen), where RPBE erred by 5%. RPBE has no dispersion term, so can put a state that dispersion binds, as it does a large adsorbed molecule, far too high. The methods' agreement is therefore also counted without it."], "members": [{"member": "CCl₄", "note": "A path with no barrier was found. "}, {"member": "CF₄", "note": "Its own record lists a doubt.", "r²SCAN+rVV10": 0.69, "rev-vdW-DF2": 0.7, "RPBE": 1.21}, {"member": "CHF₃", "note": "Its own record lists a doubt.", "r²SCAN+rVV10": 0.54, "rev-vdW-DF2": 0.61, "RPBE": 1.23}, {"member": "CH₃Cl", "note": "Its own record lists a doubt.", "r²SCAN+rVV10": -0.3, "rev-vdW-DF2": -0.22, "RPBE": 0.34}, {"member": "CH₃F", "note": "Its own record lists a doubt.", "r²SCAN+rVV10": 0.19, "rev-vdW-DF2": 0.26, "RPBE": 0.78}, {"member": "ClF₃", "note": "A path with no barrier was found."}, {"member": "Cl₂", "note": "A path with no barrier was found."}, {"member": "NF₃", "note": "A path with no barrier was found."}, {"member": "XeF₂", "note": "A path with no barrier was found."}], "agreement": {"margin": 0.03, "all methods but RPBE": {"on_each_member's_sign": {"agree": 4, "disagree": 0}, "on_each_pair's_order": {"agree": 6, "disagree": 0}}, "all methods": {"on_each_member's_sign": {"agree": 3, "disagree": 1}, "on_each_pair's_order": {"agree": 5, "disagree": 0, "too_close_to_tell": 1}}, "rev-vdW-DF2 against r²SCAN+rVV10": {"on_each_member's_sign": {"agree": 4, "disagree": 0}, "on_each_pair's_order": {"agree": 6, "disagree": 0}, "mean_difference": 0.0575, "mean_absolute_difference_as_percent_of_the_mean_size": 13.4, "mean_absolute_difference_in_changes_between_members_as_percent_of_their_mean_size": 6.3}, "RPBE against r²SCAN+rVV10": {"on_each_member's_sign": {"agree": 3, "disagree": 1}, "on_each_pair's_order": {"agree": 5, "disagree": 0, "too_close_to_tell": 1}, "mean_difference": 0.61, "mean_absolute_difference_as_percent_of_the_mean_size": 141.9, "mean_absolute_difference_in_changes_between_members_as_percent_of_their_mean_size": 16.9}}}, {"quantity": "the reaction energy, in eV", "methods_and_checks": ["Plane-wave PAW DFT on slabs in the DFT code, with no zero-point terms. A learned potential proposed the structures, r²SCAN+rVV10 converged them, and any other method is a single point on those. This sort of step hasn't been checked against measurements. Where 17 saddles from the same search were set against experiments, mostly for small molecules on silicon and metals, r²SCAN+rVV10's energy from the gas was off by 0.38 eV on average (70% of their mean size), and too low in 16. In a related check of 14 measured bonds of H, O, Cl and I atoms to metals, r²SCAN+rVV10 overbound by a mean 12% (28% in the four with a halogen), where RPBE erred by 5%. RPBE has no dispersion term, so can put a state that dispersion binds, as it does a large adsorbed molecule, far too high. The methods' agreement is therefore also counted without it. A member's note names its product. In a plain one just one of the gas's bonds has parted, no halogen has taken the site of one of the surface's anions, and no two of those have bonded. A product that has reacted further can lie far lower, and so doesn't compare with plain ones."], "members": [{"member": "CCl₄", "note": "Its own record lists a doubt. Its path ends as CCl₃ (on 2 Mo) + Cl (on 2 Mo), where the CCl₃ is held only through its Cl, with no bond from its C to the surface. It's to the lowest product found, which is at another bond or site than the path. The path's own is -3.26 eV in r²SCAN+rVV10. The lowest product found with no other bond of the gas parted is CCl₃ (on 3 Mo) + Cl (on 2 Mo).", "r²SCAN+rVV10": -4.95, "rev-vdW-DF2": -4.43, "RPBE": -2.93}, {"member": "CF₄", "note": "Its own record lists a doubt. Its path ends as CF₃ (on 3 Mo) + F (on 1 Mo).", "r²SCAN+rVV10": -2.7, "rev-vdW-DF2": -2.34, "RPBE": -1.44}, {"member": "CHF₃", "note": "Its own record lists a doubt. Its path ends as CHF₂ (on 2 Mo) + F (on 1 Mo). It's to the lowest product found, which is at another bond or site than the path. The path's own is -2.30 eV in r²SCAN+rVV10. The lowest product found with no other bond of the gas parted is CHF₂ (on 3 Mo) + F (on 1 Mo).", "r²SCAN+rVV10": -2.58, "rev-vdW-DF2": -2.19, "RPBE": -1.29}, {"member": "CH₃Cl", "note": "Its own record lists a doubt. Its path ends as CH₃ (on 2 Mo) + Cl (on 2 Mo).", "r²SCAN+rVV10": -2.81, "rev-vdW-DF2": -2.49, "RPBE": -1.5}, {"member": "CH₃F", "note": "Its own record lists a doubt. Its path ends as CH₃ (on 1 Mo) + F (on 1 Mo). It's to the lowest product found, which is at another bond or site than the path. The path's own is -2.51 eV in r²SCAN+rVV10. The lowest product found with no other bond of the gas parted is CH₃ (on 2 Mo) + F (on 1 Mo).", "r²SCAN+rVV10": -2.59, "rev-vdW-DF2": -2.24, "RPBE": -1.54}, {"member": "ClF₃", "note": "Its own record lists a doubt. The value isn't for a plain product, since three of the gas's bonds have parted. A separate search gave no usable product with just one of the gas's bonds parted. Its path ends as Cl (on 2 Mo) + 3 F (each on 1 Mo). It's to the lowest product found, which is at another bond or site than the path. The path's own is -13.24 eV in r²SCAN+rVV10. The lowest product found with the same fragments as the path's end is another form of Cl (on 2 Mo) + 3 F (each on 1 Mo).", "r²SCAN+rVV10": -13.62, "rev-vdW-DF2": -12.51, "RPBE": -11.57}, {"member": "Cl₂", "note": "Its own record lists a doubt. Its path ends as 2 Cl (each on 2 Mo). It's to the lowest product found, which is at another bond or site than the path. The path's own is -6.00 eV in r²SCAN+rVV10. The lowest product found is another form of 2 Cl (each on 2 Mo).", "r²SCAN+rVV10": -6.12, "rev-vdW-DF2": -5.52, "RPBE": -4.6}, {"member": "NF₃", "note": "Its own record lists a doubt. Its path ends as 3 F (each on 1 Mo) + N (on 5 Mo). That has reacted further, for -11.66 eV in r²SCAN+rVV10, and the value is to the lowest product found that hasn't. The lowest product found with no other bond of the gas parted is F (on 1 Mo) + NF₂ (on 2 Mo). At another site the product's fragments didn't hold, but parted further as DFT relaxed them, for a reaction energy of -12.02 eV in r²SCAN+rVV10. ", "r²SCAN+rVV10": -4.82, "rev-vdW-DF2": -4.44, "RPBE": -3.54}, {"member": "XeF₂", "note": "Its own record lists a doubt. Its path ends as F (on 1 Mo) + XeF (on 1 Mo by its Xe, 2.9 Å away, as an anion with a Bader charge of -0.5). At another site the product's fragments didn't hold, but parted further as DFT relaxed them, for a reaction energy of -7.52 eV in r²SCAN+rVV10.", "r²SCAN+rVV10": -4.04, "rev-vdW-DF2": -3.62, "RPBE": -3.08}], "agreement": {"margin": 0.03, "all methods but RPBE": {"on_each_member's_sign": {"agree": 9, "disagree": 0}, "on_each_pair's_order": {"agree": 34, "disagree": 0, "too_close_to_tell": 2}}, "all methods": {"on_each_member's_sign": {"agree": 9, "disagree": 0}, "on_each_pair's_order": {"agree": 31, "disagree": 4, "too_close_to_tell": 1}}, "rev-vdW-DF2 against r²SCAN+rVV10": {"on_each_member's_sign": {"agree": 9, "disagree": 0}, "on_each_pair's_order": {"agree": 34, "disagree": 0, "too_close_to_tell": 2}, "mean_difference": 0.494, "mean_absolute_difference_as_percent_of_the_mean_size": 10.1, "mean_absolute_difference_in_changes_between_members_as_percent_of_their_mean_size": 7.0}, "RPBE against r²SCAN+rVV10": {"on_each_member's_sign": {"agree": 9, "disagree": 0}, "on_each_pair's_order": {"agree": 31, "disagree": 4, "too_close_to_tell": 1}, "mean_difference": 1.42, "mean_absolute_difference_as_percent_of_the_mean_size": 28.8, "mean_absolute_difference_in_changes_between_members_as_percent_of_their_mean_size": 12.8}}}, {"quantity": "the adsorption energy, in eV", "methods_and_checks": ["Plane-wave PAW DFT on slabs in the DFT code, with no zero-point terms. A learned potential proposed the structures, r²SCAN+rVV10 converged them, and any other method is a single point on those. This sort of step hasn't been checked against measurements. Where 17 saddles from the same search were set against experiments, mostly for small molecules on silicon and metals, r²SCAN+rVV10's energy from the gas was off by 0.38 eV on average (70% of their mean size), and too low in 16. In a related check of 14 measured bonds of H, O, Cl and I atoms to metals, r²SCAN+rVV10 overbound by a mean 12% (28% in the four with a halogen), where RPBE erred by 5%. RPBE has no dispersion term, so can put a state that dispersion binds, as it does a large adsorbed molecule, far too high. The methods' agreement is therefore also counted without it."], "members": [{"member": "CF₄", "note": "Its own record lists a doubt.", "r²SCAN+rVV10": -0.29, "rev-vdW-DF2": -0.15, "RPBE": 0.26}, {"member": "CHF₃", "note": "Its own record lists a doubt.", "r²SCAN+rVV10": -0.42, "rev-vdW-DF2": -0.23, "RPBE": 0.3}, {"member": "CH₃Cl", "note": "Its own record lists a doubt.", "r²SCAN+rVV10": -0.79, "rev-vdW-DF2": -0.7, "RPBE": -0.05}, {"member": "CH₃F", "note": "Its own record lists a doubt.", "r²SCAN+rVV10": -0.58, "rev-vdW-DF2": -0.44, "RPBE": 0.07}], "agreement": {"margin": 0.03, "all methods but RPBE": {"on_each_member's_sign": {"agree": 4, "disagree": 0}, "on_each_pair's_order": {"agree": 6, "disagree": 0}}, "all methods": {"on_each_member's_sign": {"agree": 1, "disagree": 3}, "on_each_pair's_order": {"agree": 5, "disagree": 1}}, "rev-vdW-DF2 against r²SCAN+rVV10": {"on_each_member's_sign": {"agree": 4, "disagree": 0}, "on_each_pair's_order": {"agree": 6, "disagree": 0}, "mean_difference": 0.14, "mean_absolute_difference_as_percent_of_the_mean_size": 26.9, "mean_absolute_difference_in_changes_between_members_as_percent_of_their_mean_size": 18.1}, "RPBE against r²SCAN+rVV10": {"on_each_member's_sign": {"agree": 1, "disagree": 3}, "on_each_pair's_order": {"agree": 5, "disagree": 1}, "mean_difference": 0.665, "mean_absolute_difference_as_percent_of_the_mean_size": 127.9, "mean_absolute_difference_in_changes_between_members_as_percent_of_their_mean_size": 38.6}}}]}